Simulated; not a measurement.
{"formula": "HgSe", "space_group": "P6_3mc", "property": "surface energy and work function", "of": {"face": "(2 1 -3 0)", "termination": "HgSe, with HgSe at 0.47 Å beneath it as cut"}, "method": {"name": "r²SCAN+rVV10 on a slab", "program": "dft", "known_error": "In our r²SCAN tests, work functions were 0.2 eV too low on average and up to 0.7 (37 faces of 16 crystals), and five elements' mean surface energies within 21% of measurement; compounds' are untested."}, "notes": ["The surface stress is rough: in our test on one face of a metal, it went from 0.8 to 1.9 N/m with the mesh and the thickness.", "The cut breaks 7.3 Hg–Se (2.66 Å) bonds per nm², for the two new faces together.", "The slab is bare and stoichiometric. A learned potential (PET-OMat) chose its cut and starting positions, from which r²SCAN+rVV10 relaxed it. A reconstruction may have been missed, and no other thickness was tried.", "The values leave out spin–orbit coupling."], "caution": "Some of these results are doubtful; see the notes after them.", "structure": {"cell": {"a": 4.343, "c": 7.109}, "sites": [["Hg", "2b", "1/3", "2/3", 0], ["Se", "2b", "1/3", "2/3", 0.3753]], "relaxed_in": "r²SCAN+rVV10", "starting_structure": "a calculated one from the Open Quantum Materials Database", "slab": {"atoms": 32, "thickness_A": 11.4, "surface_cell": {"a": 7.11, "b": 11.49, "gamma": 90.0}}}, "values": {"surface_energy_J_per_m2": 0.27, "work_function_eV": null, "tensile_surface_stress_averaged_over_directions_N_per_m": 0.3, "outer_atoms_move_out_from_slab_middle_A": {"Hg": -0.61, "Se": 0.13}}, "ground_state": {"method": "r²SCAN+rVV10", "program": "dft", "energy_above_hull_meV_per_atom": 29, "magnetic_order": "none"}, "notes_on_the_results": {"notes": ["The crystal has next to no gap, but the slab has one of 0.71 eV, and its Fermi level is taken at the middle of that. So its levels are unreliable, and aren't given as values.", "The atoms of so soft a crystal can stay where the learned potential left them, with forces under the limit, so the outer atoms' moves are unsure.", "Another cut of this face gives 0.36 J/m².", "The remaining notes are on the crystal's structure and ground state.", "The crystal lies 29 meV per atom above another structure of this formula, one from the Materials Project in space group P3_221.", "The ground state's bands, in r²SCAN+rVV10, touch or overlap only slightly, and that functional can close a real gap."]}, "run_times": {"this_property": ["The learned potential PET-OMat, first guess at the structure, which DFT may not use (4 atoms): 7 s on 4 vCPUs (AMD EPYC).", "The learned potential PET-OMat, screening and relaxations of candidate slabs, 3 runs (at most 112 atoms): from 24 s (1 face) to 2.3 min (12 faces) on 16 vCPUs (AMD EPYC), summing to 3.4 min.", "r²SCAN+rVV10 relaxation in a fixed cell, 4 runs (cell with vacuum): from 27 s (16 atoms, 54 k-points, 6 steps) to 1.9 min (32 atoms, 24 k-points, 6 steps) on 16 vCPUs (AMD EPYC), summing to 4.8 min.", "r²SCAN+rVV10 single point, 5 runs: from 40 s (4 atoms, 1,840 k-points) to 1.8 min (16 atoms, 104 k-points, cell with vacuum) on 16 vCPUs, summing to 5.2 min.", "r²SCAN+rVV10 single point, 2 runs (4 atoms): 2.0 min (1,872 k-points) and 3.2 min (1,920 k-points) on 4 vCPUs (Intel Xeon).", "r²SCAN+rVV10 single point with band energies, 4 runs (cell with vacuum): from 69 s (16 atoms, 104 k-points, bands at 26 k-points) to 2.5 min (28 atoms, 64 k-points, bands at 16 k-points) on 16 vCPUs, summing to 6.9 min.", "Together these used 5.8 vCPU-hours.", "These runs were for 4 cuts of its faces together."]}}